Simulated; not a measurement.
{"formula": "SrLa2Se4", "space_group": "I-42d", "property": "Seebeck coefficient against doping and temperature", "of": {"carriers": "electrons"}, "method": {"name": "Boltzmann equation at a constant relaxation time, on HSE06's bands with spin–orbit coupling, as our own script fitted them to its levels and r²SCAN's", "program": "The DFT code and BoltzTraP2 26.3.1", "known_error": "In our only tests with gaps over 1 eV in r²SCAN, on three oxides and TiCoSb, whose gaps reach 2.2 eV, it fell short of all 14 measured coefficients, typically by a third."}, "notes": ["BoltzTraP2 interpolated the bands from 112 k-points that symmetry leaves distinct, and misses further points near the edges by about 1 meV.", "Each mass is that of one parabolic band with as many electrons and the same conductivity or Seebeck coefficient.", "The values without an axis are for grains of all orientations side by side.", "While one sign of carrier conducts, the coefficient depends on how the relaxation time changes with energy, and not on its length. The second set of values has scattering in proportion to the density of states, which in doped crystals missed measurements by more, nearly always falling short, and sometimes had the wrong sign.", "Doping only moves the Fermi level in the static crystal's bands, which is crude at 10²¹ per cm³. Phonon drag and polarons are left out, and whether the crystal can be so doped or so heated isn't calculated.", "The remaining notes are on the crystal's structure and ground state.", "The gap in r²SCAN+rVV10 is typically 20 to 30% too narrow, by our tests."], "caution": "Some of these results are doubtful; see the notes after them.", "structure": {"cell": {"a": 9.128, "c": 9.099}, "sites": [["Sr", "4a", 0, 0, 0], ["La", "8d", 0.3712, 0.25, 0.125], ["Se", "16e", 0.0751, 0.1743, 0.3056]], "relaxed_in": "r²SCAN+rVV10", "starting_structure": "a calculated one from the Materials Project"}, "values": {"net_doping_per_cm3": [1e+18, 1e+19, 1e+20, 1e+21], "seebeck_coefficient_microvolt_per_K": {"300 K": [-413, -226, -106, -78], "600 K": [-582, -388, -229, -127], "900 K": [-694, -497, -312, -161]}, "seebeck_coefficient_with_scattering_by_density_of_states_microvolt_per_K": {"300 K": [-344, -155, -16, -39], "600 K": [-453, -258, -86, -34], "900 K": [-538, -342, -157, -50]}, "seebeck_coefficient_by_axis_microvolt_per_K": {"a": {"300 K": [-408, -220, -96, -90], "600 K": [-574, -381, -226, -140], "900 K": [-698, -501, -319, -174]}, "c": {"300 K": [-419, -233, -116, -67], "600 K": [-590, -396, -232, -114], "900 K": [-690, -493, -306, -147]}}, "conductivity_over_relaxation_time_1e18_per_ohm_m_s": {"300 K": [0.049, 0.47, 3.7, 25], "600 K": [0.035, 0.35, 3.1, 24], "900 K": [0.028, 0.28, 2.6, 22]}, "conductivity_over_relaxation_time_by_axis_1e18_per_ohm_m_s": {"a": {"300 K": [0.04, 0.38, 2.8, 17], "600 K": [0.027, 0.26, 2.3, 18], "900 K": [0.021, 0.21, 2.0, 17]}, "c": {"300 K": [0.068, 0.66, 5.6, 40], "600 K": [0.052, 0.52, 4.7, 37], "900 K": [0.041, 0.41, 4.0, 32]}}, "fermi_level_above_the_conduction_band_bottom_eV": {"300 K": [-0.06, 0.01, 0.11, 0.26], "600 K": [-0.2, -0.08, 0.06, 0.25], "900 K": [-0.38, -0.2, -0.01, 0.21]}, "conductivity_mass_in_electron_masses": {"300 K": [0.57, 0.59, 0.76, 1.1], "600 K": [0.79, 0.81, 0.91, 1.2], "900 K": [1.0, 1.0, 1.1, 1.3]}, "seebeck_mass_in_electron_masses": {"300 K": [0.54, 0.56, 0.83, 2.7], "600 K": [0.99, 1.0, 1.3, 2.4], "900 K": [1.6, 1.6, 1.7, 2.3]}, "highest_power_factor_over_relaxation_time_1e10_W_per_m_K2_s": {"300 K": 15, "600 K": 39, "900 K": 58}, "doping_at_that_power_factor_per_cm3": {"300 K": 9e+20, "600 K": 1e+21, "900 K": 1e+21}, "seebeck_coefficient_at_that_power_factor_microvolt_per_K": {"300 K": -81, "600 K": -127, "900 K": -161}, "with_a_coefficient_of_at_least_100_microvolt_per_K": {"highest_power_factor_over_relaxation_time_1e10_W_per_m_K2_s": {"300 K": 4.6}, "doping_at_that_power_factor_per_cm3": {"300 K": 1e+20}, "seebeck_coefficient_at_that_power_factor_microvolt_per_K": {"300 K": -100}}, "gap_of_these_bands_eV": 2.48}, "ground_state": {"method": "r²SCAN+rVV10", "program": "dft", "energy_above_hull_meV_per_atom": 0, "magnetic_order": "none"}, "notes_on_the_results": {"notes": ["The bands are r²SCAN's, corrected by a fit to HSE06's own levels at 47 k-points. Near the edges the fit misses a point that is left out of it by about 9 meV, on average.", "The bands have a gap of 2.48 eV, against a gap of 2.13 eV in r²SCAN with spin–orbit coupling. HSE06 places f bands only roughly, so these results would be unreliable if the narrow f bands of La lay near a band edge, which this calculation doesn't tell.", "Within 0.3 eV of their bottom, the conduction bands have minima at Γ (one valley), at Γ (one valley, 0.12 eV higher), at Γ (one valley, 0.24 eV higher) and at Γ (one valley, 0.30 eV higher).", "The highest power factor is sought among the dopings of 10¹⁷ to 10²¹ per cm³ that give the coefficient the carriers' own sign, and leave the Fermi level within 0.5 eV of the gap. At 600 and 900 K it is still rising at one of those limits. At 300 K its coefficient is under 100 μV/K in size, so the carriers' own conduction of heat would leave a poor thermoelectric.", "The remaining notes are on the crystal's structure and ground state.", "Learned potentials relaxed some other structures of this formula and put them higher, and DFT didn't calculate them, so one may still be lower."]}, "run_times": {"this_property": ["r²SCAN single point, 2 runs (14 atoms): 17 s (3×3×3 k-mesh) and 30 s (5×5×5 k-mesh) on 4 vCPUs (AMD EPYC).", "r²SCAN single point with band energies, 2 runs (14 atoms, 3×3×3 k-mesh): 21 s (bands at 6 k-points) and 52 s (bands at 37 k-points) on 4 vCPUs (AMD EPYC).", "r²SCAN+SOC single point with band energies, 6 runs (14 atoms, 3×3×3 k-mesh): from 14 s (bands at 6 k-points) to 93 s (bands at 42 k-points) on 16 vCPUs, summing to 4.3 min.", "Gaussian-process model of a hybrid's correction to the bands, 4 runs: 2 to 3 s each on 4 vCPUs (AMD EPYC), summing to 9 s.", "HSE06+SOC single point with band energies, 7 runs (14 atoms, 16 k-points, bands at 6 k-points, light settings): 1.8 to 6.6 min each on 32 vCPUs, summing to 33 min.", "BoltzTraP2, band interpolation and Boltzmann transport (14 atoms, 28 bands, 112 irreducible k-points): 8 s on 4 vCPUs (AMD EPYC).", "BoltzTraP2, band interpolation and search for valleys (14 atoms, 28 bands, 112 irreducible k-points): 4 s on 4 vCPUs (AMD EPYC).", "Together these used 19 vCPU-hours."]}}